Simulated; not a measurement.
{"formula": "Ag2F5", "space_group": "C2/c", "property": "band gap", "method": {"name": "HSE06, without phonons or spin–orbit coupling", "program": "dft", "known_error": "In our tests HSE06 closed several narrow gaps, of up to 0.3 eV, and an optical one of 0.75 eV. A zero can also be false where the real crystal has a lower symmetry."}, "notes": ["The calculation keeps the crystal's symmetry, so it could miss a gap that needs orbitals or charges to order, or atoms to pair."], "caution": "The crystal's structure or ground state is in some doubt; see the notes after the results.", "values": {"band_gap_eV": 0.0}, "structure": {"cell": {"a": 13.259, "b": 4.897, "c": 6.36, "beta": 102.54}, "sites": [["Ag", "8f", 0.1453, 0.2532, 0.2861], ["F", "4e", 0, 0.0942, 0.25], ["F", "8f", 0.1077, 0.4422, -0.0452], ["F", "8f", 0.2041, 0.0705, 0.6506]], "relaxed_in": "r²SCAN", "starting_structure": "a calculated one from the Alexandria database"}, "ground_state": {"method": "r²SCAN", "program": "dft", "energy_above_hull_meV_per_atom": 53, "band_gap_eV": 0.0, "magnetic_order": "none"}, "notes_on_the_results": {"notes": ["The remaining notes are on the crystal's structure and ground state.", "The crystal lies 53 meV per atom above another structure of this formula, a measured one (COD 1509801) in space group P-1.", "By the formula's charges, there are holes on its Ag or its anions, which r²SCAN may spread too far. So the real crystal may have moments or a gap, as most other salts with such holes do in our calculations."]}, "run_times": {"this_property": ["HSE06 single point with band energies (14 atoms, 100 k-points, bands at 6 k-points): 40 s on 16 vCPUs (AMD EPYC).", "HSE06 single point (14 atoms, 100 k-points): 24 s on 16 vCPUs (AMD EPYC).", "Together these used 17 vCPU-minutes."]}}